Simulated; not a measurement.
{"formula": "SrCrSn2F8", "space_group": "Pmmm", "property": "magnetocrystalline anisotropy and orbital moments", "method": {"name": "r²SCAN with spin–orbit coupling, in the projected form, by second variation", "program": "dft", "known_error": "Our tests hardly cover such a crystal, and so don't give its error. r²SCAN has no unique form for spins that can tilt. On 60 random magnets with small cells, in the DFT code but with older PAW data and coarser k-meshes, the spin–orbit part in its multicollinear form, which we trust less, differed from the projected form's by a median of 21%, and had the other sign for 6. In the projected form, second variation came within 10% of self-consistent runs for 56 of the 58 of those that had both."}, "notes": ["Spin–orbit coupling is added to the collinear state by second variation. In r²SCAN the spin moments within atomic spheres are Cr ±3.22 μB. This calculation leaves out the U, so its moments and gap differ from the ground state's. Without spin–orbit coupling, and on a rough k-mesh, the gap is about 1.6 eV.", "None of the insulators with first-row d³ or high-spin d⁵ ions that we set against measurement had a measured anisotropy over 0.3 meV per magnetic atom. Where the calculated one was larger, PBE and r²SCAN have differed by as much as a factor of two or three.", "The anisotropy is for 0 K, and includes the dipolar energy. We haven't tested the orbital moments against measurements.", "The remaining notes are on the crystal's structure and ground state.", "In our tests on five chlorides and bromides, the gap in r²SCAN with a U was up to 1.5 eV too narrow. We have tested no fluoride, whose gap may be several eV too narrow.", "r²SCAN+U can choose the wrong magnetic order, or give one to a crystal that really has none."], "caution": "Some of these results are doubtful; see the notes after them.", "structure": {"cell": {"a": 4.204, "b": 5.723, "c": 7.673}, "sites": [["Sr", "1a", 0, 0, 0], ["Cr", "1c", 0, 0, 0.5], ["Sn", "2t", 0.5, 0.5, 0.2668], ["F", "2o", 0.5, 0.2312, 0], ["F", "2p", 0.5, 0.2568, 0.5], ["F", "4u", 0, 0.2297, 0.2915]], "relaxed_in": "r²SCAN+U (U = 1 eV on Cr)", "starting_structure": "a calculated one from the Alexandria database"}, "values": {"anisotropy_constant_MJ_per_m3": 0.45, "anisotropy_energy_meV_per_magnetic_atom": 0.52, "easy_axis": "a", "hard_axis": "b", "direction_is_clear_of_the_known_error": null, "orbital_moments_μB": {"spins along a": {"Cr": -0.038}, "spins along c": {"Cr": -0.011}}}, "ground_state": {"method": "r²SCAN+U", "program": "dft", "energy_above_hull_meV_per_atom": 163, "magnetic_order": "antiferromagnetic"}, "notes_on_the_results": {"notes": ["In the calculated order, spins are parallel out to 4.20 Å, and opposed in all of the Cr–Cr pairs at 5.72 Å and in all at 7.10 Å. The real crystal's pattern can be another.", "These values may be far off, even in sign, since it is an insulator whose Cr has 4 of one spin's d orbitals, and none of the other's, over 80% full.", "The easiest direction comes out as a. Spins along c cost 0.52 meV per magnetic atom more, and along b, the hardest, 0.57. The barrier between the first two is K = 0.45 MJ/m³.", "In meV per magnetic atom, the energy along c less that along a is made of +0.48 from spin–orbit coupling in second variation and +0.03 from the dipolar fields between the atoms (without a sample's shape). Half the change in each element's spin–orbit energy is Sr +0.00, Cr +0.48, Sn +0.01, F −0.01. That splits what two elements cause together equally between them, and would add up to the first part if second order were exact.", "Orbital moments are means over a site's atoms, projected on orthogonalised (Löwdin) atomic orbitals, in second variation, and positive where parallel to the atom's spin.", "The dipolar part is summed over the spin density of the run without spin–orbit coupling. It leaves out each atom's field on itself, taking an atom to be all the points that lie nearest to it. With touching spheres as the atoms, it would be +0.06 meV per magnetic atom, in place of +0.03.", "In its projected form, r²SCAN sees the spin density only along the direction that is being tested, so a tilt of the spins away from that direction has no exchange field.", "The finest k-mesh has 256 points, with a smearing of 0.05 eV. The directions are compared by their free energies at that smearing. The PAW data and the cutoff, of 627 eV, are the defaults of the DFT code."]}, "run_times": {"this_property": ["r²SCAN single point (24 atoms, 32 k-points, spin-polarised): 21 s on 4 vCPUs (Intel Xeon).", "NumPy and SciPy, dipolar sum over the spin density: 14 s on 4 vCPUs (Intel Xeon).", "r²SCAN single point with force-theorem magnetic anisotropy, continued from the converged state, 2 runs (24 atoms, 32 k-points, spin-polarised): 1.7 min and 3.4 min (256-point k-mesh for the non-self-consistent bands) on 4 vCPUs (Intel Xeon).", "Together these used 23 vCPU-minutes."]}}